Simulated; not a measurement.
{"formula": "Sr2Ir", "space_group": "Fm-3m", "property": "surface energy and work function", "of": {"face": "(1 1 1)", "termination": "Sr, with Ir at 1.04 Å beneath it as cut"}, "method": {"name": "r²SCAN on a slab", "program": "dft", "known_error": "In our r²SCAN tests, work functions were 0.2 eV too low on average and up to 0.7 (37 faces of 16 crystals), and five elements' mean surface energies within 21% of measurement; compounds' are untested."}, "notes": ["The surface stress is rough: in our test on one face of a metal, it went from 0.8 to 1.9 N/m with the mesh and the thickness.", "The cut breaks 13.3 Sr–Sr (3.61 Å) and 8.9 Sr–Ir (3.12 Å) bonds per nm², for the two new faces together.", "The slab is bare and stoichiometric. A learned potential (PET-OMat) chose its cut and starting positions, from which r²SCAN relaxed it. A reconstruction may have been missed, and no other thickness was tried.", "The values leave out spin–orbit coupling."], "structure": {"cell": {"a": 7.212}, "sites": [["Sr", "8c", 0.25, 0.25, 0.25], ["Ir", "4a", 0, 0, 0]], "relaxed_in": "r²SCAN", "starting_structure": "a calculated one from the Materials Project", "slab": {"atoms": 12, "thickness_A": 16.7, "surface_cell": {"a": 5.1, "b": 5.1, "gamma": 120.0}}}, "values": {"surface_energy_J_per_m2": 0.54, "work_function_eV": 2.38, "tensile_surface_stress_averaged_over_directions_N_per_m": 1.9, "outer_atoms_move_out_from_slab_middle_A": {"Sr": 0.13}}, "ground_state": {"method": "r²SCAN", "program": "dft", "energy_above_hull_meV_per_atom": 156, "magnetic_order": "none"}, "run_times": {"this_property": ["The learned potential PET-OMat, first guess at the structure, which DFT may not use (3 atoms): 8 s on 4 vCPUs (AMD EPYC).", "The learned potential PET-OMat, screening and relaxations of candidate slabs, 3 runs (at most 112 atoms): from 42 s (1 face) to 4.9 min (8 faces) on 16 vCPUs (AMD EPYC), summing to 6.3 min.", "r²SCAN relaxation in a fixed cell (12 atoms, 64 k-points, cell with vacuum, 4 steps): 13 s on 4 vCPUs (AMD EPYC 9R45).", "r²SCAN single point, 2 runs: 10 s (3 atoms, 1,936 k-points) and 14 s (12 atoms, 121 k-points, cell with vacuum) on 4 vCPUs (AMD EPYC).", "r²SCAN single point, 2 runs: 25 s (6 atoms, 1,144 k-points) and 26 s (3 atoms, 2,200 k-points) on 16 vCPUs (AMD EPYC).", "r²SCAN relaxation in a fixed cell, 3 runs (cell with vacuum): from 20 s (18 atoms, 40 k-points, 4 steps) to 75 s (27 atoms, 32 k-points, 5 steps) on 16 vCPUs (AMD EPYC), summing to 2.4 min.", "r²SCAN single point, 3 runs (cell with vacuum): from 20 s (18 atoms, 88 k-points) to 65 s (27 atoms, 55 k-points) on 16 vCPUs (AMD EPYC), summing to 2.3 min.", "r²SCAN single point (3 atoms, 2,288 k-points): 54 s on 4 vCPUs (AMD EPYC).", "Together these used 3.3 vCPU-hours.", "These runs were for 4 cuts of its faces together."]}}